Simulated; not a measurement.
{"formula": "La2Ti2O5S2", "space_group": "I4/mmm", "property": "point defect", "of": {"defect": "O vacancy", "site": ["O", "8g", 0, 0.5, 0.0942]}, "method": {"name": "DD-RSH-CAM supercell at one k-point, with the atoms held where r²SCAN left them after a search in PBEsol, and corrected for its size", "program": "Our DFT code for the hybrid's energies, with VASP 6.6.1 for the search and the defect's orbitals, our DFT code for the band gap and the permittivities, and pydefect 0.10.1 for the correction", "known_error": "Seven anion vacancies' levels were 0.2 eV from measured ones on average. Those checks against measurement, and any on this hybrid's levels in the notes, took its energies from VASP, and weren't repeated with our DFT code's, which are used here."}, "notes": ["The remaining notes are on the crystal's structure and ground state.", "The gap in r²SCAN is typically 20 to 30% too narrow, by our tests."], "caution": "Some of these results are doubtful; see the notes after them.", "values": {"host_band_gap_eV": 2.77, "stable_charges": [2, 1, 0], "further_charges_may_be_stable": true, "transition_levels": [{"charges": "+2/+1", "above_valence_band_eV": 1.83, "below_conduction_band_eV": 0.94}, {"charges": "+1/0", "above_valence_band_eV": null, "below_conduction_band_eV": null}]}, "structure": {"cell": {"a": 3.895, "c": 23.469}, "sites": [["La", "4e", 0, 0, 0.3356], ["Ti", "4e", 0, 0, 0.0763], ["O", "2a", 0, 0, 0], ["O", "8g", 0, 0.5, 0.0942], ["S", "4e", 0, 0, 0.2019]], "relaxed_in": "r²SCAN", "starting_structure": "a calculated one from the Alexandria database"}, "ground_state": {"method": "r²SCAN", "program": "our DFT code", "energy_above_hull_meV_per_atom": 6, "magnetic_order": "none"}, "notes_on_the_results": {"notes": ["By its imaginary polar vibration the perfect crystal would distort at 0 K, and these numbers are for the undistorted form.", "Charges from +2 to 0 were calculated, in a supercell of 99 atoms whose images lie 11.7 Å apart. There, at one mean-value k-point, away from Γ, VASP relaxed seven defect structures with PBEsol, and then, with r²SCAN, the best at each charge that the defect held. A relaxation stops, often at its first step in the second functional, once it is predicted to gain under 4 meV more in the first or 8 meV in the second, and that gain is counted. One that runs out of steps may have up to 50 meV left. The size correction (after Kumagai and Oba) uses a static permittivity taken as 25 to over 200 by axis. In our DFT code's perturbation theory with r²SCAN a polar vibration is imaginary, at 91i cm⁻¹, so the crystal has no static permittivity of its own, and that vibration is taken as real and very soft. Of two sites it is on the one that is lowest at a charge of +2, by 0.18 eV in PBEsol. Its other charges were started only there, and on another site its levels may differ.", "VASP then ran DD-RSH-CAM on two of the defect's structures and on the perfect cell, with the atoms held. Those are the states that were stable in r²SCAN or might become so, and the hybrid hasn't tested any other charge. The valence-band top is the perfect cell's highest level, moved by r²SCAN's step from its k-point to the true top, and the gap of 2.8 eV is DD-RSH-CAM's by our DFT code. DD-RSH-CAM's share of exact exchange falls from 100% at short range to 16% at long range, which is the inverse of the crystal's electronic permittivity, and is half way between at 0.4 Å. Where a band edge is made of d levels whose shell isn't full, DD-RSH-CAM's gap can be far too wide: by 1 to 3 eV in the monoxides from MnO to NiO (Liu et al., 2020, J. Phys.: Condens. Matter 32, 015502). In our tests it is 0.7 eV too wide in TiO₂, whose shell is empty, and in LiCoO₂, whose cobalt has no moment, it is 6.5 eV where HSE06 gives 4.2. Our DFT code then ran each of VASP's DD-RSH-CAM supercells again, with its own PAW files, starting from VASP's spins, and sought no other spin. The hybrid's energies and forces, the potentials for its size corrections and the perfect cell's levels are all our DFT code's. VASP's runs give only the shapes and heights of the defect's orbitals, which decide whether a state counts, and the atoms' shares of the spin.", "As the Fermi level rises through the gap, the defect's charge goes from +2 to +1, then 0. (+2/+1) lies 1.83 eV above the valence-band top and 0.94 eV below the conduction-band bottom. (+1/0) isn't settled: at a charge of 0, a further electron may well be held like the one before it, but this method can't show by how much. It isn't known whether the defect can turn negative.", "Counting from the valence-band top, the study from r²SCAN's energies, in HSE06's gap of 2.1 eV, has (+2/+1) at 1.83 eV; (+1/0) not settled. That puts (+2/+1) 0.24 eV below HSE06's conduction-band bottom. That study's energy at a charge of +1 isn't plain r²SCAN's, whose self-interaction tends to spread a carrier. The trapped electron's energy is taken from its orbital, as calculated in the same structure without that carrier.", "At a charge of +2, its 2 nearest Ti (at first 1.99 Å away) move about 0.25 Å outwards. At a charge of +1, with one unpaired electron and 81% of the atoms' spin on one Ti, its 2 nearest Ti (at first 1.99 Å away) move about 0.2 Å outwards.", "At a charge of +1, DD-RSH-CAM leaves a force of 1.3 eV/Å, net of any in the perfect cell, on an atom, so that state might gain up to some tenths of an eV by relaxing."]}, "run_times": {"this_property": ["Our DFT code, r²SCAN DFPT permittivity and Born charges with their ground state (11 atoms, 128 k-points, further k-points of its own for the field's response): 17 s on 16 vCPUs (AMD EPYC).", "Our DFT code, RPA@r²SCAN dielectric matrix at one q-point with its ground state (11 atoms, 9 k-points, 743 empty bands, 150 eV screening cutoff): 14 s on 16 vCPUs (AMD EPYC).", "Our DFT code, DD-RSH-CAM single point (11 atoms, 147 k-points): 61 s on 16 vCPUs (AMD EPYC).", "Our DFT code, DD-RSH-CAM's screened stand-in single point with band energies (11 atoms, 147 k-points, bands at 2 k-points): 93 s on 16 vCPUs (AMD EPYC).", "Our DFT code, r²SCAN single point (11 atoms, 49 k-points): 7 s on 4 vCPUs (AMD EPYC).", "Our DFT code, HSE06 single point with band energies (11 atoms, 147 k-points, bands at 2 k-points): 83 s on 16 vCPUs (AMD EPYC).", "Our DFT code, r²SCAN single point with band energies (11 atoms, 144 k-points, bands at 4 k-points): 9 s on 4 vCPUs (AMD EPYC).", "Our DFT code, r²SCAN DFPT Γ-point phonons, permittivity and Born charges with their ground state (11 atoms, 128 k-points, further k-points of its own for the field's response): 36 s on 16 vCPUs (AMD EPYC).", "pydefect, finite-size charge corrections, 10 runs: 3 to 16 s each on 4 vCPUs (AMD EPYC), summing to 51 s.", "pydefect, finite-size charge corrections, 2 runs: 4 to 5 s each on 16 vCPUs.", "Our DFT code, DD-RSH-CAM single point of a supercell, 3 runs (1 k-point): from 9.1 min (98 atoms) to 49 min (98 atoms, spin-polarised) on 4 vCPUs (Intel Xeon), summing to 68 min.", "Its runs, timed or not, include those on the perfect crystal, and the semilocal search for the defect's structures."]}}